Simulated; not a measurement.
{"material": "amorphous In₃₈Ga₃₆Zn₂₆ oxide", "family": "amorphous oxide semiconductors", "design": {"base": "In", "second": "Zn", "second_percent": 26, "third": "Ga", "third_percent": 36, "fourth": null, "fourth_percent": 0}, "nominal_atomic_percent": {"Ga": 15.19, "In": 16.03, "O": 57.81, "Zn": 10.97}, "method": "One cell of this glass, which learned potentials quenched from the melt and DFT then relaxed. One cell's values scatter about the glass's. Springs kept the hot anions from pairing. So fast a quench leaves more disorder than a real glass has, and the composition may really crystallise or unmix. VASP then calculated the cells in r²SCAN+rVV10 at one k-point, without spin. A cell counts as relaxed if no force is over 0.15 eV/Å. A learned potential proposes how the ions follow a strain or a field, and directions in which it slides are pinned. That can leave one cell's modulus a fifth too high. The moduli are Voigt's averages, an upper bound. Neighbours are counted within 1.32 times the cation's usual distance to its three nearest anions, and their means are over the cations. The mean bond length averages each kind of bond's median. The formation energy is from the elements' crystals and molecules, whose runs had their own cutoff and k-meshes, with no correction. The electrons' responses are plain r²SCAN's. The spectrum is of independent electrons on a finer mesh, with the empty bands raised by HSE06's shift. Tauc's line is fitted where α is 30,000 to 200,000 per cm, and no gap is given where it ends well below the cells' lowest transitions. The index is at 633 nm, from ε∞ in a finite field, with that spectrum's dispersion.", "check_against_measurements": {"summary": "Against measurements on dense films and bulk glasses of oxides and oxynitrides, this method's mean error, and its root-mean-square error in a change, were: density 1% low and 5% (45 cases); Young's modulus 18% low and 21% (29 cases); index 1% high and 3% (34 cases); dielectric constant κ 3% low and 37% (76 cases); Tauc gap 13% low and 23% (31 cases, and 1 with no value). Over amorphous materials of all sorts, they were 1% high and 2% for 50 bond lengths, and 1% high and 13% for 53 coordination numbers. No formation energy or thermal conductivity was compared.", "properties": {"density": {"bar": "met", "least_change_taken_as_resolved": "12%"}, "Young's modulus": {"bar": "missed, with an error in a change of 21% (23% among films), against a bar of 11% and 64% for predicting no change", "least_change_taken_as_resolved": "26%"}, "refractive index": {"bar": "missed, with an error in a change of 4.1% among films, against a bar of 3.5% and 19% for predicting no change", "least_change_taken_as_resolved": "7%"}, "dielectric constant κ": {"bar": "missed, with an error in a change of 37% (45% among films), against a bar of 15% and 90% for predicting no change", "least_change_taken_as_resolved": "57%"}, "mean bond length": {"bar": "missed, with an error in a change of 2.7% among films, against a bar of 2% and 22% for predicting no change", "least_change_taken_as_resolved": "4%"}, "mean coordination number": {"bar": "missed, with an error in a change of 13% (15% among films), against a bar of 10% and 69% for predicting no change", "least_change_taken_as_resolved": "17%"}}}, "atoms_in_the_cell": {"Ga": 14, "In": 16, "O": 56, "Zn": 11}, "density_g_per_cm3": 6.018, "youngs_modulus_gpa": 96.6, "mean_coordination": 4.683, "mean_bond_length_angstrom": 2.019, "formation_energy_ev_per_atom": -1.794, "bulk_modulus_gpa": 112.467, "shear_modulus_gpa": 35.597, "failures": [], "structure_from_the_learned_potential": {"cubic_cell_side_angstrom": 10.735, "positions_angstrom": {"Ga": [[10.113, 4.195, 1.137], [7.937, 7.459, 3.759], [3.317, 7.457, 7.298], [6.205, 1.306, 3.841], [6.169, 2.614, 9.02], [5.152, 6.436, 4.886], [9.478, 4.183, 6.41], [2.636, 8.506, 4.548], [4.178, 3.69, 3.941], [6.704, 9.888, 1.456], [3.674, 4.405, 7.009], [7.377, 2.306, 0.926], [1.49, 9.52, 1.899], [2.485, 8.088, 10.024]], "In": [[9.49, 2.259, 3.863], [1.278, 5.009, 3.991], [9.629, 10.072, 0.703], [1.793, 1.308, 3.985], [0.066, 7.218, 6.057], [1.848, 10.4, 7.396], [4.901, 5.69, 9.655], [6.472, 10.644, 6.882], [3.766, 6.594, 1.867], [1.146, 5.334, 9.039], [9.398, 10.081, 4.987], [7.389, 6.852, 7.18], [7.519, 6.427, 0.749], [4.311, 0.199, 9.844], [7.209, 8.813, 9.461], [9.361, 1.052, 7.935]], "O": [[0.785, 0.182, 0.91], [5.808, 1.673, 10.582], [9.146, 10.016, 9.356], [3.591, 2.085, 3.268], [5.65, 9.543, 10.663], [8.072, 5.993, 2.69], [3.002, 4.127, 5.322], [1.522, 7.122, 4.451], [2.406, 9.959, 3.45], [2.862, 5.576, 10.562], [9.354, 7.164, 7.66], [6.288, 2.707, 2.468], [4.465, 6.143, 6.588], [3.183, 8.968, 6.26], [5.457, 5.018, 3.84], [10.096, 2.362, 6.331], [0.695, 3.037, 3.519], [0.654, 1.15, 8.554], [0.254, 9.295, 6.76], [7.937, 0.84, 4.253], [7.986, 0.504, 1.151], [5.475, 6.051, 0.892], [9.359, 5.594, 0.082], [5.349, 0.012, 5.138], [3.933, 7.461, 9.022], [0.508, 5.411, 1.99], [1.694, 6.639, 7.414], [2.749, 8.297, 1.123], [6.893, 8.756, 2.959], [5.106, 4.044, 8.294], [7.795, 4.754, 7.195], [8.046, 8.476, 0.594], [6.927, 6.534, 9.336], [3.167, 1.568, 0.167], [8.48, 10.321, 6.779], [0.718, 3.461, 0.044], [10.532, 5.266, 5.417], [10.253, 4.313, 8.213], [4.881, 0.936, 7.937], [5.432, 0.154, 2.458], [10.639, 0.447, 3.837], [9.374, 8.084, 4.647], [6.335, 8.697, 7.637], [5.429, 2.615, 5.202], [2.282, 1.256, 6.088], [8.884, 3.096, 1.894], [10.617, 8.611, 1.869], [7.451, 3.513, 10.15], [7.352, 1.903, 7.721], [0.718, 7.485, 9.862], [6.787, 7.14, 5.216], [3.066, 4.797, 2.666], [2.328, 3.841, 8.076], [8.27, 3.685, 4.824], [2.622, 9.776, 9.221], [4.22, 7.68, 3.79]], "Zn": [[1.319, 1.585, 10.39], [5.253, 9.387, 3.786], [4.181, 1.385, 6.107], [4.472, 1.708, 1.563], [2.154, 4.197, 1.069], [1.078, 2.67, 7.251], [10.681, 6.956, 0.954], [6.934, 3.263, 6.227], [10.256, 8.581, 8.557], [7.241, 4.333, 3.29], [8.584, 4.75, 9.126]]}}, "structure_relaxed_by_dft": {"cubic_cell_side_angstrom": 10.691, "positions_angstrom": {"Ga": [[10.156, 4.212, 1.218], [8.055, 7.331, 3.763], [3.352, 7.431, 7.3], [6.016, 1.36, 3.842], [6.221, 2.697, 8.965], [5.177, 6.407, 4.865], [9.452, 4.192, 6.373], [2.717, 8.494, 4.538], [4.101, 3.678, 3.921], [6.711, 9.869, 1.467], [3.62, 4.429, 6.985], [7.355, 2.346, 0.935], [1.397, 9.458, 1.957], [2.495, 8.174, 10.044]], "In": [[9.44, 2.321, 3.887], [1.28, 4.989, 3.955], [9.558, 10.04, 0.598], [1.698, 1.271, 3.978], [0.16, 7.219, 6.074], [1.899, 10.379, 7.418], [4.885, 5.68, 9.621], [6.4, 10.592, 6.871], [3.68, 6.449, 1.855], [1.22, 5.236, 9.08], [8.942, 9.999, 4.493], [7.402, 6.795, 7.169], [7.511, 6.352, 0.669], [4.265, 0.378, 9.837], [7.005, 8.777, 9.434], [9.352, 0.843, 7.682]], "O": [[0.785, 0.144, 0.853], [5.756, 1.752, 10.508], [8.99, 9.913, 9.24], [3.601, 1.975, 3.37], [5.544, 9.604, 10.651], [8.002, 5.952, 2.618], [2.938, 4.169, 5.292], [1.642, 7.069, 4.467], [2.337, 9.935, 3.471], [2.927, 5.417, 10.529], [9.37, 7.009, 7.656], [6.158, 2.721, 2.411], [4.52, 6.128, 6.583], [3.212, 8.952, 6.274], [5.372, 5.018, 3.754], [10.015, 2.341, 6.219], [0.688, 3.022, 3.445], [0.592, 1.13, 8.491], [0.347, 9.166, 6.986], [7.784, 1.034, 4.165], [7.961, 0.554, 1.105], [5.455, 6.083, 0.899], [9.379, 5.58, 0.058], [5.283, 0.031, 5.122], [3.917, 7.491, 9.051], [0.43, 5.504, 2.101], [1.806, 6.451, 7.389], [2.672, 8.208, 1.209], [7.242, 8.971, 3.188], [5.105, 4.053, 8.25], [7.794, 4.682, 7.244], [7.882, 8.473, 0.633], [6.86, 6.563, 9.29], [3.084, 1.87, 0.25], [8.385, 10.196, 6.479], [0.723, 3.486, 0.042], [10.492, 5.284, 5.376], [10.335, 4.212, 8.131], [4.753, 0.879, 7.867], [5.393, 0.104, 2.449], [10.476, 0.441, 3.746], [9.478, 8.02, 4.63], [6.27, 8.624, 7.547], [5.357, 2.671, 5.231], [2.194, 1.256, 6.059], [8.819, 3.159, 1.92], [10.446, 8.611, 1.861], [7.445, 3.577, 10.139], [7.319, 1.82, 7.689], [0.783, 7.434, 9.851], [6.858, 7.019, 5.18], [3.018, 4.616, 2.565], [2.386, 3.708, 8.097], [8.199, 3.767, 4.806], [2.607, 9.892, 9.328], [4.301, 7.687, 3.759]], "Zn": [[1.204, 1.575, 10.31], [5.387, 9.315, 3.82], [4.091, 1.414, 6.071], [4.457, 1.707, 1.613], [2.511, 3.741, 0.848], [1.019, 2.685, 7.235], [10.676, 6.951, 0.957], [6.924, 3.23, 6.202], [10.198, 8.442, 8.616], [7.166, 4.314, 3.248], [8.713, 4.66, 9.09]]}}, "run_times": ["melt and quench on the learned potential PET-MAD-S 1.6 (with VASP's single points, to correct its pressure), 6 runs (97 to 102 atoms): 3,162 to 14,336 s each on 16 vCPUs (AMD EPYC, Intel Xeon).", "r²SCAN+rVV10 relaxation in VASP, 6 runs (97 to 102 atoms): 792 to 10,390 s each on 16 vCPUs (AMD EPYC, Intel Xeon).", "r²SCAN response to a field in VASP, 4 runs (97 to 102 atoms): 1,806 to 3,178 s each on 16 vCPUs (AMD EPYC).", "r²SCAN+rVV10 force constants in VASP, 4 runs (97 to 102 atoms): 1,868 to 2,591 s each on 16 vCPUs (AMD EPYC).", "r²SCAN+rVV10 elastic constants in VASP, 6 runs (97 to 102 atoms): 2,675 to 3,750 s each on 16 vCPUs (AMD EPYC, Intel Xeon).", "HSE06 levels in VASP, 4 runs (97 to 102 atoms): 431 to 565 s each on 16 vCPUs (AMD EPYC, Intel Xeon).", "r²SCAN optical spectrum in VASP, 4 runs (97 to 102 atoms): 1,862 to 3,178 s each on 16 vCPUs (AMD EPYC, Intel Xeon)."]}